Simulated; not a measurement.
{"what": "The passage of one Co atom through monolayer 1H-NbS₂ with one S vacancy in the upper face.", "series": ["Metals through monolayer 1H-NbS₂ with one S vacancy in the upper face (the metal changes)", "Co through openings in monolayer 1H-NbS₂ (the opening changes)", "Co through sheets with one chalcogen vacancy in the upper face (the sheet changes)"], "method": "Plane-wave PAW DFT in our DFT code, with a smooth cutoff about 510 eV, Gaussian smearing of 0.1 eV, a dipole correction and a search for lower electronic states at each minimum and top. Structures, and every value that names no other method, are from rev-vdW-DF2 on a shifted 2×2 k-mesh, at its own lattice constant. The values of r²SCAN+rVV10, RPBE are single points at those structures, and not their own minima or saddles. RPBE has no dispersion. In our tests r²SCAN+rVV10 made cells of this sheet magnetic with no guest, which is probably false and makes that method's values noisy. Each value under energies includes the change that rev-vdW-DF2 gave on a shifted 4×4 k-mesh. The periodic cell is neutral, with one guest, and the sheet free-standing, with no substrate, metal film or field. Energies are static, with no zero-point or thermal terms, and with collinear spin and no spin–orbit coupling.", "search": "The learned potential PET-MAD-S 1.6 proposed the structures: it dropped the atom on up to ten spots of each face (or of one, where they're alike) and put it at 16 random places in the sheet, all within 2.5 Å of the defect's middle, and relaxed 15 ways through, of which 2 had their minima relaxed in DFT. The minima and tops given here were then relaxed in rev-vdW-DF2, with every atom free and the cell fixed, the tops by a climbing elastic band. The atom was also dropped into the widest channel, and straight over the potential's best landing, in rev-vdW-DF2 itself. The path is the lowest over all those hops, which may be joined through copies by symmetry. Hops that looked far lower than the highest weren't climbed. No path was tried on which the atom stays behind in place of one of the sheet's, so a lower route may exist.", "lab_check": "The barriers are unchecked, as we found no measured one for a metal's passage through a known opening. Against related measurements, mostly on supported sheets or bulk crystals, r²SCAN+rVV10 missed two of our marks. Taking a top under the free atom's energy plus 0.3 eV as passable, it gave 4 of 5 reported outcomes (3 of them inferred with DFT's help), but not the only one that was blocked, Au at bilayer silica. For K on graphene it gave a binding 46% (0.46 eV) stronger, and a height just over 7% lower, than those on graphite, against marks of 25% and 7%. It met our marks on 6 bond lengths in graphene's holes (1.2% off on average; 4 are EXAFS fits of N-doped carbon powders) and on adatoms' sites and magnetism (5 of 6 right, but not Co's site).", "known_errors": "The search can miss a lower path or minimum. A second one, with other random starts and twice the effort, moved 5 of 58 random cases' barriers by over 0.1 eV: one down by 0.4 eV (53%), and four up by 8 to 14%. Another learned potential led DFT to a barrier over 0.1 eV lower in 2 of 27 (by 4 to 5%), and to such a deeper minimum in 1 of 28 (by 7% of its binding). Cells about twice as large moved 10 barriers by 0.05 eV on average (1.5% of their mean, but 45% of the smallest), and their binding energies by up to 7%, though the cases that depend most on the k-mesh weren't among them. In 4 cases VASP, on the same structures, differed by up to 0.02 eV in the barrier (at most 8%) and up to 0.13 eV in the binding energy (29% of that one).", "definitions": "A minimum counts if the guest has pulled none of the sheet's atoms from its place and lies within 3.3 Å of the defect's axis, or else only where no other was found. A landing is the lowest such one that an atom dropped from that side relaxed into, which can lie within the sheet, or at which the proposed paths stopped at over 2.1 Å from the middle on that side, if the way from there has the same top. A barrier is the path's top over that landing, so it leaves out the energy to get away again afterwards. The binding energy is the free atom's and the empty sheet's, less that of the deepest minimum that counts, which needn't lie on the path. A height is over the sheet's middle plane, as that lies about the atom. The solid metal is hcp Co.", "empty_sheet": {"cell": "Nb16S31", "unstrained_lattice_constant_A": 3.332, "faces_are_alike": false, "widest_straight_channel_radius_to_the_nuclei_A": 1.91, "cell_moment_muB": {"rev-vdW-DF2": 0.0, "r²SCAN+rVV10": 0.02, "RPBE": 0.0}, "work_function_of_the_upper_face_eV": 6.08, "about": "This is the lowest form that was found from starts near the plain cut. One whose atoms have hopped to other sites could be lower.", "largest_move_as_the_opening_relaxed_A": 0.56}, "free_atom_moment_muB": {"rev-vdW-DF2": 3.0, "r²SCAN+rVV10": 3.0, "RPBE": 3.0}, "outcome": "A trap lies on the path, out of which the atom has to climb about 1.3 eV in rev-vdW-DF2, more than the barrier from above. In rev-vdW-DF2 the cell's moment is 2 μB at the upper landing and 0 at the top, so the barrier assumes that the spin changes freely on the way.", "energies": {"barrier_from_above_eV": {"rev-vdW-DF2": 0.99, "r²SCAN+rVV10": 1.62, "RPBE": 1.32}, "barrier_from_below_eV": {"rev-vdW-DF2": 1.62, "r²SCAN+rVV10": 1.93, "RPBE": 1.74}, "binding_energy_eV": {"rev-vdW-DF2": 4.54, "r²SCAN+rVV10": 4.16, "RPBE": 3.63}, "top_over_the_free_atom_eV": {"rev-vdW-DF2": -2.92, "r²SCAN+rVV10": -2.23, "RPBE": -1.89}, "deepest_minimum_over_the_solid_metal_eV": {"rev-vdW-DF2": 0.63}, "top_over_the_solid_metal_eV": {"rev-vdW-DF2": 2.25}, "deepest_minimum_over_an_adatom_on_the_perfect_sheet_eV": {"rev-vdW-DF2": 0.06, "r²SCAN+rVV10": -0.21, "RPBE": 0.06}, "top_over_an_adatom_on_the_perfect_sheet_eV": {"rev-vdW-DF2": 1.68, "r²SCAN+rVV10": 1.73, "RPBE": 1.8}}, "agreement": {"barrier_from_above": "The 3 functionals span 0.63 eV (64% of rev-vdW-DF2's value), and agree on the sign.", "binding_energy": "The 3 functionals span 0.91 eV (20% of rev-vdW-DF2's value), and agree on the sign.", "top_over_the_free_atom": "The 3 functionals span 1.03 eV (35% of rev-vdW-DF2's value), and agree on the sign."}, "landing_from_above": {"height_A": 1.7, "nearest_neighbours_A": {"S": [2.31, 2.31], "Nb": [2.54, 2.54]}, "guest_hirshfeld_moment_muB": 1.76, "guest_bader_charge_e": 0.09, "largest_move_of_a_sheet_atom_A": 0.61, "cell_moment_muB": {"rev-vdW-DF2": 2.07, "r²SCAN+rVV10": 0.87, "RPBE": 2.58}, "work_function_of_the_upper_face_eV": 5.98}, "landing_from_below": {"height_A": -1.76, "nearest_neighbours_A": {"S": [2.06, 2.15, 2.15], "Nb": [2.62, 2.62, 2.74]}, "guest_hirshfeld_moment_muB": 0.0, "guest_bader_charge_e": 0.23, "largest_move_of_a_sheet_atom_A": 0.17, "cell_moment_muB": {"rev-vdW-DF2": 0.0, "r²SCAN+rVV10": 0.9, "RPBE": 0.08}, "work_function_of_the_upper_face_eV": 6.06}, "top_of_the_path": {"height_A": -0.18, "nearest_neighbours_A": {"S": [2.22, 2.28, 2.29, 2.34], "Nb": [2.33, 2.35, 2.42]}, "guest_hirshfeld_moment_muB": 0.28, "guest_bader_charge_e": 0.16, "largest_move_of_a_sheet_atom_A": 2.01, "cell_moment_muB": {"rev-vdW-DF2": 0.44, "r²SCAN+rVV10": 2.16, "RPBE": 0.71}, "work_function_of_the_upper_face_eV": 6.0, "energy_of_bending_the_sheet_alone_eV": 1.84}, "path": {"about": "From above to below, in rev-vdW-DF2, without the finer mesh. Energies count from the landing from above, and the images' include the smearing's entropy.", "steps": [{"minimum_eV": 0.0, "height_A": 1.7, "nearest_neighbours_A": {"S": [2.31, 2.31], "Nb": [2.54, 2.54]}}, {"hop": "climbed", "top_eV": 0.12, "images_height_A": [1.7, 1.55, 1.29, 1.06, 1.06], "images_eV": [0.0, 0.12, -0.05, -0.29, -0.31], "images_cell_moment_muB": [2.1, 1.6, 1.1, 0.0, 0.0]}, {"minimum_eV": -0.3, "height_A": 1.06, "nearest_neighbours_A": {"S": [2.19, 2.26, 2.26], "Nb": [2.47, 2.48, 2.83]}}, {"hop": "climbed", "top_eV": 1.01, "images_height_A": [1.06, 0.97, 0.41, 0.12, -0.1], "images_eV": [-0.31, -0.09, 0.84, 1.01, 0.76], "images_cell_moment_muB": [0, 0, 0, 0, 0]}, {"minimum_eV": 0.75, "height_A": -0.1, "nearest_neighbours_A": {"S": [2.27, 2.28, 2.3, 2.31, 2.31], "Nb": [2.29, 2.44, 2.44]}}, {"hop": "climbed", "top_eV": 1.01, "images_height_A": [-0.1, -0.16, 0.03, -0.18, -0.55, -1.09, -1.18], "images_eV": [0.76, 0.92, 0.77, 1.01, 0.84, -0.14, -0.31], "images_cell_moment_muB": [0, 0, 0, 0, 0, 0, 0], "its_dips_relaxed": [{"minimum_eV": 0.75, "height_A": 0.04, "nearest_neighbours_A": {"S": [2.27, 2.28, 2.3, 2.31, 2.31], "Nb": [2.29, 2.44, 2.44]}}]}, {"minimum_eV": -0.3, "height_A": -1.18, "nearest_neighbours_A": {"S": [2.19, 2.26, 2.26], "Nb": [2.47, 2.47, 2.83]}}, {"hop": "climbed", "top_eV": -0.23, "images_height_A": [-1.18, -1.39, -1.65, -1.69, -1.76], "images_eV": [-0.31, -0.24, -0.34, -0.54, -0.61], "images_cell_moment_muB": [0, 0, 0, 0, 0]}, {"minimum_eV": -0.62, "height_A": -1.76, "nearest_neighbours_A": {"S": [2.06, 2.15, 2.15], "Nb": [2.62, 2.62, 2.74]}}], "crosses_this_far_from_the_axis_A": 2.1, "higher_paths_tops_eV": [1.33]}, "structures": {"about": "Cartesian positions in Å, from rev-vdW-DF2, of the guest and of 24 of the sheet's atoms about its way.", "cell": [[13.329, 0.0, 0.0], [-6.664, 11.543, 0.0], [0.0, 0.0, 17.0]], "empty": ["Nb -1.89 1.09 -0.05", "S 0.00 0.00 -1.00", "Nb -3.37 3.80 0.00", "S -1.65 2.89 1.57", "S -1.70 2.93 -1.62", "Nb 0.01 -2.19 -0.06", "S 1.67 -2.87 1.56", "S 1.69 -2.93 -1.63", "Nb 1.90 1.09 -0.06", "S 3.32 -0.01 1.56", "S 3.38 0.00 -1.63", "Nb 0.00 3.83 -0.02", "S 1.65 2.88 1.57", "S 1.69 2.93 -1.63", "S 0.00 5.74 1.56", "S 0.00 5.76 -1.57", "Nb 3.33 -1.92 -0.03", "Nb 3.37 3.80 0.00", "Nb -4.98 1.02 0.00", "S -3.33 -0.01 1.57", "S -3.38 0.00 -1.62", "Nb -3.31 -1.92 -0.02", "S -1.67 -2.87 1.57", "S -1.69 -2.93 -1.63"], "landing_from_above": ["Co 0.00 1.14 1.61", "Nb -1.74 1.01 -0.23", "S 0.00 -0.01 -1.61", "Nb -3.33 3.81 0.03", "S -1.60 2.81 1.59", "S -1.67 2.97 -1.64", "Nb 0.00 -1.92 -0.01", "S 1.64 -2.80 1.59", "S 1.65 -2.89 -1.55", "Nb 1.74 1.01 -0.23", "S 3.22 0.00 1.50", "S 3.39 -0.06 -1.66", "Nb 0.00 3.87 -0.02", "S 1.59 2.81 1.59", "S 1.67 2.97 -1.65", "S 0.00 5.73 1.61", "S 0.00 5.78 -1.56", "Nb 3.34 -1.94 -0.01", "Nb 3.32 3.80 0.03", "Nb -4.97 0.97 -0.01", "S -3.22 0.01 1.49", "S -3.39 -0.06 -1.66", "Nb -3.34 -1.93 -0.02", "S -1.64 -2.80 1.58", "S -1.65 -2.89 -1.55"], "landing_from_below": ["Co 0.00 1.76 -1.78", "Nb -1.91 1.12 -0.11", "S 0.00 -0.10 -0.92", "Nb -3.36 3.84 -0.02", "S -1.65 2.90 1.50", "S -1.77 2.98 -1.76", "Nb 0.00 -2.21 0.03", "S 1.70 -2.90 1.61", "S 1.68 -2.94 -1.58", "Nb 1.91 1.13 -0.11", "S 3.28 -0.03 1.56", "S 3.42 -0.01 -1.62", "Nb 0.00 3.93 -0.11", "S 1.65 2.90 1.50", "S 1.77 2.98 -1.76", "S 0.00 5.73 1.55", "S 0.00 5.81 -1.63", "Nb 3.33 -1.92 -0.01", "Nb 3.37 3.84 -0.02", "Nb -4.99 0.99 0.03", "S -3.28 -0.03 1.56", "S -3.42 -0.01 -1.62", "Nb -3.33 -1.92 -0.01", "S -1.70 -2.90 1.61", "S -1.68 -2.94 -1.58"], "top_of_the_path": ["Co -0.10 1.88 -0.22", "Nb -2.20 0.87 -0.04", "S -0.03 0.02 1.01", "Nb -3.35 3.80 -0.13", "S -1.50 2.86 1.37", "S -1.61 2.80 -1.66", "Nb 0.00 -2.13 -0.06", "S 1.65 -2.94 1.54", "S 1.69 -2.86 -1.63", "Nb 2.09 0.98 0.29", "S 3.53 -0.11 1.77", "S 3.33 0.00 -1.51", "Nb 0.05 4.22 -0.14", "S 1.71 3.05 1.55", "S 1.56 2.70 -1.55", "S 0.00 5.92 1.50", "S 0.00 5.94 -1.75", "Nb 3.36 -1.97 0.01", "Nb 3.35 3.86 -0.06", "Nb -5.10 1.00 -0.06", "S -3.49 -0.09 1.65", "S -3.47 -0.07 -1.76", "Nb -3.36 -1.98 -0.07", "S -1.68 -2.91 1.51", "S -1.67 -2.88 -1.66"]}, "run_times": ["relaxation with rev-vdW-DF2 in our DFT code (3 atoms): 11 s on 8 vCPUs (AMD EPYC).", "starting structures, relaxed by the learned potential PET-MAD-S 1.6 (47 atoms): 49 s on 4 vCPUs (AMD EPYC).", "rev-vdW-DF2 relaxations in our DFT code, with searches for lower electronic states, 33 runs (47 to 48 atoms): 53 to 1,062 s each on 16 vCPUs (AMD EPYC, Intel Xeon).", "a search for resting places and paths, by the learned potential PET-MAD-S 1.6 (48 atoms): 503 s on 8 vCPUs (AMD EPYC).", "rev-vdW-DF2 climbing elastic band in our DFT code, with a search for lower electronic states at its top, 7 runs (48 atoms): 407 to 1,330 s each on 16 vCPUs (AMD EPYC, Intel Xeon).", "single points in our DFT code, with searches for lower electronic states, by rev-vdW-DF2, r²SCAN+rVV10, RPBE, 5 runs (1 to 48 atoms): 361 to 2,137 s each on 16 vCPUs (AMD EPYC).", "single points in our DFT code, with searches for lower electronic states, by rev-vdW-DF2 (47 atoms): 115 s on 16 vCPUs (AMD EPYC).", "rev-vdW-DF2 relaxation of the solid metal in our DFT code (2 atoms): 12 s on 8 vCPUs (AMD EPYC)."]}